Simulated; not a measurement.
{"formula": "Na6CdF8", "space_group": "Fm-3m", "property": "refractive index and optical absorption", "method": {"name": "r²SCAN by independent particles, moved to HSE06's gap, without excitons, local fields, phonons or spin–orbit coupling", "program": "dft", "known_error": "In our tests on 54 crystals with direct gaps over 1.2 eV, it missed the refractive index measured below the gap by 3% on average, while Abbe numbers were about a quarter too high, and absorption near the edge was often only half the measured."}, "notes": ["The onsets rest on HSE06's gap, which is too narrow in such halides, and leave out excitons, which lower a real edge and so take back part of that error. In our tests on five, that gap lay from 1.5 eV under the measured edge of absorption to 0.3 above it.", "The remaining notes are on the crystal's structure and ground state.", "The gap of a halide in r²SCAN is typically 25 to 35% too narrow, by our tests."], "structure": {"cell": {"a": 9.309}, "sites": [["Na", "24d", 0, 0.25, 0.25], ["Cd", "4a", 0, 0, 0], ["F", "8c", 0.25, 0.25, 0.25], ["F", "24e", 0.2368, 0, 0]], "relaxed_in": "r²SCAN", "starting_structure": "a calculated one, made by putting other elements into a structure from the Materials Project or the Crystallography Open Database and relaxing it with the learned potential PET-OMat"}, "values": {"refractive_index_at_long_wavelengths": 1.36, "electronic_permittivity": 1.86, "refractive_index_at_589_nm": 1.37, "abbe_number": 84, "onset_of_direct_absorption_at_1_per_μm_eV": 7.74, "onset_above_band_gap_eV": 0.9, "onset_of_direct_absorption_at_10_per_μm_eV": 8.12, "direct_absorption_at_589_nm_per_μm": 0, "efficiency_of_an_ideal_solar_cell_0.5_μm_thick_by_direct_absorption_percent": 0.0}, "ground_state": {"method": "r²SCAN", "program": "dft", "energy_above_hull_meV_per_atom": 29, "magnetic_order": "none"}, "notes_on_the_results": {"notes": ["Every transition is moved up by 1.35 eV, which makes the least direct gap 6.84 eV, as in HSE06. That is also its band gap.", "The transition across r²SCAN's least direct gap, at Γ, is forbidden or nearly so: its Kane energy 2|p|²/m is under 0.01 eV. The first transition at that point whose mean Kane energy is 1 eV or more lies 0.91 eV higher.", "Direct absorption that is under 1 per μm, but can still matter in a thick piece, begins at the least direct gap of 6.84 eV.", "Up to 14 eV, the mean ε₂, smoothed by 0.1 eV, has peaks of 1.1 at 9.4 eV, 1.0 at 11.1 eV and 0.99 at 13.2 eV."]}, "run_times": {"this_property": ["HSE06 single point with band energies (15 atoms, 3×3×3 k-mesh, bands at 3 k-points): 12 s on 16 vCPUs (Intel Xeon).", "r²SCAN single point with independent-particle optics (15 atoms, 5×5×5 k-mesh, 110 bands, k·p interpolation between the k-points): 35 s on 4 vCPUs (Intel Xeon).", "r²SCAN single point with independent-particle optics (15 atoms, 5×5×5 k-mesh, 1 k-point for the optics, 29 empty bands): 12 s on 4 vCPUs (Intel Xeon).", "Together these used 6.3 vCPU-minutes."]}}